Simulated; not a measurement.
{"formula": "CaInBi2", "space_group": "P4/mmm", "property": "plasma frequency and Fermi velocity", "method": {"name": "r²SCAN+rVV10", "program": "The DFT code and BoltzTraP2 26.3.1", "known_error": "In our tests on 28 metals, its plasma frequencies missed the measured ones by 13% in the median and were mostly too high, most of all in the magnets Fe and FeSn, at 1.7 and 2.6 times the measured."}, "notes": ["BoltzTraP2 interpolated the bands from 1100 irreducible k-points. The sums over the Fermi surface are at 300 K, without spin–orbit coupling. The plasma frequency is Drude's, unscreened. All electrons are taken to have one mean free path λ, which isn't calculated. Correlations that make electrons heavier are left out."], "values": {"plasma_frequency_eV": 6.64, "rms_fermi_velocity_1e5_m_per_s": 11.1, "resistivity_times_mean_free_path_1e-16_ohm_m2": 13.1, "lowest_plasma_frequency_eV": 5.05, "highest_plasma_frequency_eV": 7.31, "resistivity_times_mean_free_path_along_best_axis_1e-16_ohm_m2": 11.4, "resistivity_times_mean_free_path_along_worst_axis_1e-16_ohm_m2": 18.9}, "structure": {"cell": {"a": 4.969, "c": 4.676}, "sites": [["Ca", "1a", 0, 0, 0], ["In", "1c", 0.5, 0.5, 0], ["Bi", "2e", 0, 0.5, 0.5]], "relaxed_in": "r²SCAN+rVV10", "starting_structure": "a calculated one from the Alexandria database"}, "ground_state": {"method": "r²SCAN+rVV10", "program": "dft", "energy_above_hull_meV_per_atom": 64, "magnetic_order": "none"}, "notes_on_the_results": {"notes": ["The plasma frequency is 7.31 eV in the ab plane and 5.05 along c, with a root mean square of 6.64. On their own k-mesh, these sums have 0.39 states per eV and atom at the Fermi level.", "The resistivity times λ is 11.4 × 10⁻¹⁶ Ω m² in the ab plane and 18.9 along c, with a harmonic mean of 13.1."]}, "run_times": {"this_property": ["r²SCAN+rVV10 single point with band energies, 2 runs (4 atoms, 384 k-points): 11 s (bands at 75 k-points) and 12 s (bands at 180 k-points) on 4 vCPUs (AMD EPYC).", "r²SCAN+rVV10 single point with band energies, 5 runs (4 atoms, 384 k-points): from 8 s (bands at 420 k-points) to 13 s (bands at 320 k-points) on 16 vCPUs (AMD EPYC), summing to 51 s.", "BoltzTraP2, band interpolation and Boltzmann transport, 4 runs (4 atoms): from 7 s (3 bands, 75 irreducible k-points) to 15 s (4 bands, 1,100 irreducible k-points) on 4 vCPUs (Intel Xeon), summing to 42 s.", "Together these used 18 vCPU-minutes."]}}